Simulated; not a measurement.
{"formula": "CaMg14ZnO16", "space_group": "Pmmm", "property": "Bader charges", "method": {"name": "r²SCAN, with Bader's analysis of the density", "program": "our DFT code", "known_error": "In our tests on over 100 crystals, our DFT code's and VASP's mean charges of an element differed by 0.01 e in the median, and by about 0.3 e at most, in perchlorates, where our DFT code's match a calculation with all the electrons."}, "notes": ["Sites are numbered by element in the order of the structure's list, and are given only where an element's atoms differ by 0.05 e or more.", "A Bader charge is not an oxidation state: in a salt it's usually smaller, and in an alloy it also counts how the atoms share the space.", "Our own script averages the atoms' charges, and gives any maximum of the density on a bond between two like atoms of a non-metal or metalloid to those atoms.", "The remaining notes are on the crystal's structure and ground state.", "The gap in r²SCAN is typically 20 to 30% too narrow, by our tests."], "structure": {"cell": {"a": 4.277, "b": 8.479, "c": 8.517}, "sites": [["Ca", "1a", 0, 0, 0], ["Mg", "1c", 0, 0, 0.5], ["Mg", "1g", 0, 0.5, 0.5], ["Mg", "2o", 0.5, 0.2564, 0], ["Mg", "2p", 0.5, 0.2509, 0.5], ["Mg", "2s", 0.5, 0, 0.2558], ["Mg", "2t", 0.5, 0.5, 0.2508], ["Mg", "4u", 0, 0.2537, 0.2539], ["Zn", "1e", 0, 0.5, 0], ["O", "1b", 0.5, 0, 0], ["O", "1d", 0.5, 0, 0.5], ["O", "1f", 0.5, 0.5, 0], ["O", "1h", 0.5, 0.5, 0.5], ["O", "2m", 0, 0.2627, 0], ["O", "2n", 0, 0.2518, 0.5], ["O", "2q", 0, 0, 0.2635], ["O", "2r", 0, 0.5, 0.2574], ["O", "4v", 0.5, 0.2503, 0.2496]], "relaxed_in": "r²SCAN", "starting_structure": "a calculated one from the Alexandria database"}, "values": {"mean_charges_e": {"Ca": 1.47, "Mg": 1.74, "Zn": 1.3, "O": -1.7}, "charges_of_unlike_sites_e": {"O1": -1.64, "O2": -1.74, "O3": -1.61, "O4": -1.74, "O5": -1.61, "O6": -1.74, "O7": -1.7, "O8": -1.68, "O9": -1.75}, "mean_basin_volumes_Å3": {"Ca": 9.6, "Mg": 4.6, "Zn": 8.4, "O": 14.2}}, "ground_state": {"method": "r²SCAN", "program": "our DFT code", "energy_above_hull_meV_per_atom": 42, "magnetic_order": "none"}, "run_times": {"this_property": ["Our DFT code, r²SCAN single point with Bader charges (32 atoms, 108 k-points): 16 s on 16 vCPUs (Intel Xeon)."]}}